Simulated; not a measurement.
{"formula": "SbSI", "space_group": "Pnma", "property": "the electronic and static permittivities, Born charges and optical vibrations at Γ", "method": {"name": "the dielectric response, starting from the crystal as relaxed in revPBE+D3", "program": "our DFT code", "run_in": "revPBE+D3", "as_run": ["Our DFT code calculated the response to a field and the vibrations at Γ by perturbation theory in revPBE+D3, for the relaxed crystal."], "by_quantity": ["birefringence: revPBE+D3, of the electrons alone, at long wavelengths; in size", "refractive index: revPBE+D3, of the electrons alone, at long wavelengths"], "in_general": "Perturbation theory gives the electronic permittivity and, except in most magnets, the Born charges. Where it can't take the ground state's functional, another stands in. Harmonic vibrations give the ions' part. Against measurements, r²SCAN's electronic permittivity was typically 5% off (HSE06's 2%), at worst 31% high or 66% low, and the top frequency 3%. Across 120 crystals, r²SCAN's static permittivity was typically 4% off below 20, and 21% above. Our DFT code gives the electrons' response and force constants. A repeat uses VASP. Our own scripts take slopes where runs give only forces or Berry phases, impose symmetry and sum rules, find the modes, and apply Gonze and Lee's formulas."}, "notes": ["Our DFT code calculated the response to a field and the vibrations at Γ by perturbation theory in revPBE+D3, for the relaxed crystal."], "structure": {"cell": {"a": 8.305, "b": 4.046, "c": 9.915}, "sites": [["Sb", "4c", 0.1336, 0.25, 0.1221], ["S", "4c", 0.3426, 0.25, 0.4467], ["I", "4c", 0.0033, 0.25, 0.6686]], "relaxed_in": "revPBE+D3", "starting_structure": "a measured one from the Crystallography Open Database"}, "values": {"electronic_permittivity": 11.59, "static_permittivity": 49.0, "refractive_index": 3.405, "birefringence": 0.848, "lowest_optical_vibration_at_Γ_in_cm⁻¹": 34, "highest_vibration_at_Γ_without_the_longitudinal_shift_in_cm⁻¹": 313, "highest_vibration_at_Γ_with_the_longitudinal_shift_in_cm⁻¹": 316}, "notes_on_the_results": {"notes": ["Electronic permittivity ε∞, with the ions held: 8.89 along a, 14.67 along b and 11.21 along c, with a mean of 11.59. Well below the gap and above the vibrations, the mean gives a refractive index of 3.405, and the birefringence is 0.848.", "Born charges in e, as means over directions: Sb +4.62 (principal values +2.56, +4.33 and +6.97), S −2.35 (principal values −3.83, −2.27 and −0.96), I −2.27 (principal values −3.14, −2.79 and −0.88).", "Static permittivity, with the ions free and the cell held: 12.7 along a, 110 along b and 23.9 along c, with a mean of 49.0. Of the 37.4 that the ions add to the mean, 29.3 comes from the vibration at 57 cm⁻¹ (kinetic energy 53% Sb and 47% I). The lowest vibration that adds 0.1 or more is at 34 cm⁻¹ (53% I and 38% Sb), and adds 0.34. The polar vibrations' mean frequency, weighted by what each adds and taken over inverse squares, is 60 cm⁻¹.", "Optical vibrations at Γ, without the longitudinal shift, run from 34 to 313 cm⁻¹, and number 33. The lowest one's kinetic energy is 53% I and 38% Sb, and the highest one's 91% S. With the field that a long polar wave brings, the highest frequency in any direction is 316 cm⁻¹, and that vibration's kinetic energy is 80% S and 20% Sb."]}, "run_times": {"this_calculation": ["Our DFT code, revPBE+D3 DFPT Γ-point phonons, permittivity and Born charges with their ground state (12 atoms, 60 k-points, 1,152-point k-mesh for the field's response in a reduced basis): 6.1 min on 16 vCPUs (AMD EPYC)."]}}